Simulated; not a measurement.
{"film": "amorphous Ga–Zn oxide (Ga:Zn = 1:5)", "defect": "one added H", "method": "Plane-wave PAW DFT in VASP 6.6.1, with the potentials In_d, Ga_d_GW, Zn, O and H, at 450 eV, in a periodic amorphous cell of about 72 metal atoms, made self-consistent at the one k-point (¼, ¼, ¼). Each run begins with a rough one in PBEsol, which in a charged cell gives a BRMIX warning, as it starts from neutral atoms. Every run is a single point at a structure that r²SCAN relaxed in our DFT code, in a cell that a learned potential had quenched. A defect's structure is a minimum from a search about one site. It needn't be the lowest there, nor its charge the stable one. The cell has one defect for about 100 O, and a uniform background cancels any charge. Its O are matched to the perfect film's by the least movement, which also names any vacant site, and a distance from the defect is from the nearest of that site and its H. r²SCAN and LAK are meta-GGAs, and HSE06 is a screened hybrid. A quadrupole coupling, as NMR sees it, is C_Q = eQV_zz/h, where V_zz is the largest principal value in size of the electric field gradient at the nucleus, with the atoms at rest and no spin. η is that tensor's asymmetry, from 0 to 1, and near 1 the sign of C_Q means little. Q is 2.85783 for ²H, −25.58 for ¹⁷O, 772 for ¹¹⁵In, 107 for ⁷¹Ga and 122 for ⁶⁷Zn, in mb (Pyykkö, Mol. Phys. 116, 1328, 2018), the last good to 8%. The cores are frozen, so their polarisation is left out. The atoms described are any H, any hydroxyl's O, the nearest metal to any H on metal and, where electrons are trapped, the nearby metal or pair of metals whose spheres gain most s electrons in r²SCAN. Beside an H, those must also match the metals that hold the electrons in our DFT code. If that leaves no O or no metal, the most changed one is added, which is that within 4 Å whose 1s level the defect moves most, up or down. In, Ga and Zn count as bonded to O within 2.65, 2.35 and 2.5 Å, and to H within 2.45, 2.2 and 2.25, and H to O within 1.3.", "film's_making": "The film is modelled by 7 cubic, periodic and stoichiometric cells of 150 atoms, with no surface and no hydrogen of their own. A learned potential cooled each from a melt, at 30 K/ps from 1,900 to 700 K, at no pressure. Most compositions were cooled more slowly, but those like this one then tend to crystallise. 1 more of this film's cells was dropped for beginning to crystallise. r²SCAN relaxed the cells to zero pressure, though a cube keeps a shear stress of about 1 GPa, and aged them: it put a vacancy (neutral, and +2) or a proton at each O, or a hydride beside each metal atom, relaxed, undid that and relaxed again, and kept any form that was over 0.04 eV lower with no O–O or metal–metal bond. A wider search can still find lower ones. A sputtered or ALD film isn't made so, and its structure may differ.", "known_errors": "Against PySCF's r²SCAN with all electrons in 11 small molecules, the gradients at In, Ga and Zn were on average 10 to 12% too small with the usual potentials, and 2 to 4% with semicore ones, which free the next s and p shells. With either they were about 4% too small at O, and 3% too large at H. In four cells of amorphous InGaZnO₄, semicore potentials raised In's by 10%, Ga's by 9% and Zn's by 4%. No value here is corrected for that. In five defects' cells with the usual potentials, a cutoff of 600 eV or four k-points moved an element's in r²SCAN by under 1% on average. No larger cell was tried, and no second code has repeated a film.", "lab_check": "Against seven measured couplings of Zn, Ga and O in crystalline oxides and hydroxides, r²SCAN's median miss was 20%, which misses our bar of 15%, LAK's 20% and HSE06's 18%. r²SCAN's were 20 to 26% too small at three Ga, 43% at the one Zn, and up to 17% too large at three O. With semicore potentials, which we tried afterwards, its median miss was 18%. We found none at In or H, or in a film.", "series": "Quadrupole couplings: added H atoms in amorphous Ga–Zn oxide (Ga:Zn = 1:5)", "cell": {"name": "cell 6, site 100", "atoms_with_no_defect": "Ga12 Zn60 O78", "side_Å": 12.24, "film's_density_g/cm³": 5.27}, "charge": "−1", "hydrogen_is": "H on metal", "atoms_within_4_Å_of_the_defect_or_described_below,_by_their_numbers_in_this_cell,_xyz_in_Å": "H 150: 0.00 0.00 0.00; Zn 38: 0.73 0.75 -1.29; Zn 51: -0.21 -1.51 -0.71; O 117: 1.99 -1.70 -0.09; O 105: -0.88 1.16 -2.37; Ga 9: -2.37 0.82 -1.37; O 84: -2.29 1.70 0.20; O 141: -2.20 -1.04 -1.52; O 83: 0.95 2.62 -0.71; O 81: -0.63 -2.92 0.57; O 98: 1.98 0.93 2.20; Zn 56: -0.94 3.05 -0.07; Zn 20: 3.04 -0.48 0.99; Zn 61: 1.60 2.61 1.12; O 109: 0.31 -1.81 -2.70; O 137: 2.25 0.41 -2.41; Zn 14: 1.24 -2.75 1.41; Zn 55: 0.68 0.08 3.37; O 146: 0.56 -1.77 2.93; Zn 30: -1.34 -2.35 2.37; O 100: -2.43 -0.80 2.59; O 86: -0.09 3.52 1.67; Zn 29: -1.48 -1.30 -3.37", "about_this_form": ["The perfect film here is a lower form of the cell, to which the search for this defect led.", "This form came from a search for H on metal, which usually isn't the lowest at this charge: in r²SCAN a hydroxyl beside a metal–metal bond is often lower."], "nuclei": [{"nucleus": "²H of atom 150", "is": "an H on metal", "neighbours_(and_how_many_O_each_metal_has)": "Zn at 1.66 Å (3 O), Zn at 1.68 Å (4 O); nearest O at 2.61 and 2.78 Å", "C_Q_MHz": {"r²SCAN": -0.041, "LAK": -0.042, "HSE06": -0.043}, "η": {"r²SCAN": 0.75, "LAK": 0.77, "HSE06": 0.74}}, {"nucleus": "¹⁷O of atom 117", "is": "the most changed O within 4 Å", "neighbours_(and_how_many_O_each_metal_has)": "Zn at 1.87 Å (3 O), Zn at 1.93 Å (4 O), Zn at 1.98 Å (4 O), Zn at 2.29 Å (4 O)", "from_the_defect_Å": 2.61, "in_the_perfect_film": "Zn at 2.03 Å (4 O), Zn at 2.08 Å (4 O), Zn at 2.09 Å (4 O), Zn at 2.11 Å (4 O), Zn at 2.25 Å (4 O)", "moved_from_there_Å": 0.61, "in_the_perfect_film_in_r²SCAN": {"C_Q_MHz": -2.36, "η": 0.51}, "C_Q_MHz": {"r²SCAN": 3.7, "LAK": 3.56, "HSE06": 3.76}, "η": {"r²SCAN": 0.91, "LAK": 0.94, "HSE06": 0.91}}, {"nucleus": "⁶⁷Zn of atom 38", "is": "the nearest metal to an H on metal", "neighbours": "O at 1.92, 1.97 and 1.98 Å; H at 1.66 Å; nearest metal Zn at 2.52 Å", "from_the_defect_Å": 1.66, "in_the_perfect_film": "O at 1.93, 1.95, 1.97 and 2.25 Å; nearest metal Zn at 2.73 Å", "moved_from_there_Å": 0.36, "in_the_perfect_film_in_r²SCAN": {"C_Q_MHz": 25.1, "η": 0.89}, "C_Q_MHz": {"r²SCAN": -15.0, "LAK": -15.4, "HSE06": -15.7}, "η": {"r²SCAN": 0.79, "LAK": 0.78, "HSE06": 0.78}}], "other_atoms_within_4_Å": {"columns": "the atom (and its neighbours), its distance from the defect in Å, C_Q in MHz in the perfect film in r²SCAN, the same here in r²SCAN, LAK and HSE06, and η here in r²SCAN", "rows": ["Zn 51 (4 O and 1 H, was 4 O) 1.68 35.3 -14.7 -15.0 -15.5 0.80", "O 105 (GaZn2) 2.78 4.78 3.58 3.39 3.71 0.87", "Ga 9 (4 O) 2.86 20.3 15.4 15.2 16.0 0.97", "O 84 (GaZn2) 2.86 4.39 4.63 4.33 4.80 0.32", "O 141 (GaZn3) 2.87 -1.52 1.56 1.47 1.64 0.81", "O 83 (Zn4) 2.88 2.68 -2.38 -2.26 -2.45 0.40", "O 81 (Zn4) 3.04 3.01 2.48 2.33 2.55 0.29", "O 98 (GaZn3) 3.10 1.00 0.98 0.86 1.04 0.71", "Zn 56 (4 O) 3.19 20.6 22.3 22.7 22.5 0.32", "Zn 20 (4 O) 3.23 12.0 -17.2 -17.5 -17.8 0.71", "Zn 61 (4 O) 3.26 14.1 18.4 18.7 18.6 0.43", "O 109 (Zn4) 3.26 -2.56 -1.87 -1.80 -1.86 0.29", "O 137 (Zn3, was Zn4) 3.32 2.91 4.13 3.91 4.25 0.32", "Zn 14 (4 O) 3.32 20.1 18.9 19.3 19.4 0.82", "Zn 55 (3 O, was 4 O) 3.44 44.8 47.4 48.2 48.0 0.21", "O 146 (Zn4) 3.47 -1.73 -1.75 -1.62 -1.83 0.51", "Zn 30 (4 O) 3.60 19.5 19.1 19.4 19.4 0.39", "O 100 (GaZn2) 3.64 4.64 4.73 4.33 4.94 0.02", "O 86 (Zn4) 3.89 -1.74 -1.69 -1.55 -1.78 0.50", "Zn 29 (4 O) 3.90 -15.5 -14.6 -15.0 -15.2 0.63"]}, "run_times": ["r²SCAN ground state, with core levels and field gradients, in VASP, 2 runs (150 to 151 atoms): 423 to 495 s each on 16 vCPUs (AMD EPYC, Intel Xeon).", "LAK ground state, with core levels and field gradients, in VASP (151 atoms): 343 s on 16 vCPUs (Intel Xeon).", "HSE06 ground state, with core levels and field gradients, in VASP (151 atoms): 2,344 s on 16 vCPUs (AMD EPYC)."]}